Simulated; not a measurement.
{"formula": "CaIr2Al5", "space_group": "Immm", "property": "Mössbauer parameters", "of": {"nucleus": "193Ir"}, "method": {"name": "r²SCAN", "program": "dft", "known_error": "These runs use's own PAW data, which differ from the ground state's."}, "notes": ["Spin–orbit coupling is left out, which can move the gradients at and beside Ir. In our tests it moved some heavy elements' by next to nothing, and Bi's in Bi₂Se₃ by over half."], "values": {"sites": {"Ir": {"isomer_shift_mm_per_s": 1.38, "quadrupole_splitting_mm_per_s": 2.63, "Vzz_1e21_V_per_m2": 16.8, "asymmetry": 0.29, "Vzz_axis": "along a"}}}, "structure": {"cell": {"a": 3.892, "b": 7.383, "c": 10.03}, "sites": [["Ca", "2a", 0, 0, 0], ["Ir", "4j", 0.5, 0, 0.2603], ["Al", "2d", 0.5, 0, 0.5], ["Al", "8l", 0, 0.192, 0.3444]], "relaxed_in": "r²SCAN", "starting_structure": "a calculated one from the Open Quantum Materials Database"}, "ground_state": {"method": "r²SCAN", "program": "dft", "energy_above_hull_meV_per_atom": 99, "magnetic_order": "none"}, "notes_on_the_results": {"notes": ["The parameters are for atoms at rest. Velocities are for the γ ray of 73 keV. The splitting has the sign of eQVzz, for the ground level's tabulated quadrupole moment Q of +751 mb (Stone, IAEA, INDC(NDS)-0833, 2021).", "By Löwdin's projections in the DFT code, Ir's d orbitals hold 8.28 electrons, and dxy + dx²−y² − (dxz + dyz)/2 − dz² is −0.02, with z along the axis of Vzz. These counts move charge from anions to cations, so they compare only between sites with like neighbours, and to about 0.03 electron. A positive imbalance makes Vzz more positive, but uneven p orbitals, which aren't counted, often outweigh it.", "The isomer shift is against Ir metal, from the density at the nucleus by a straight line that is fitted to the measured shifts of 7 sites. So few sites make the known error itself unsure, and five of them are complex ions, which we calculated in salts of our own choice."]}, "run_times": {"this_property": ["r²SCAN single point with electric field gradients (8 atoms, 3,072 k-points): 77 s on 4 vCPUs (Intel Xeon).", "r²SCAN single point with electric field gradients on a coarser k-mesh as a check (8 atoms, 1,536 k-points): 56 s on 4 vCPUs (Intel Xeon).", "r²SCAN single point (8 atoms, 640 k-points): 26 s on 4 vCPUs (Intel Xeon).", "Together these used 11 vCPU-minutes."]}}